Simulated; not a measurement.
{"formula": "C4H8N2O3", "space_group": "P2_1/c", "property": "effective masses", "method": {"name": "r²SCAN+rVV10 without spin–orbit coupling or phonons, as the bare bands' conductivity masses, averaged over each edge's carriers at 300 K", "program": "The DFT code and BoltzTraP2 26.3.1"}, "notes": ["A carrier's mass is the harmonic mean over directions.", "The distance to the next band is the least at one k-point, among the states within 0.1 eV of the edge.", "A density-of-states mass gives the effective density of states at 300 K, and can lie under the conductivity mass where a band isn't parabolic.", "Coordinates of k are in the reciprocal axes of the conventional cell.", "The remaining notes are on the crystal's structure and ground state.", "In a crystal of molecules, the gap in r²SCAN+rVV10 was typically 35 to 45% narrower than by G₀W₀ in our tests."], "caution": "Some of these results are doubtful; see the notes after them.", "values": {"electron_mass_mₑ": 2.4, "electron_masses_by_direction_mₑ": {"along b": 1.8, "along c": 2.0, "normal to the bc plane": 5.4}, "electron_density_of_states_mass_mₑ": 2.4, "effective_density_of_conduction_states_at_300_K_per_cm3": 9.1e+19, "conduction_bottom_at": "Γ", "distance_to_the_next_conduction_band_eV": 0.24, "hole_mass_mₑ": 16, "hole_masses_by_direction_mₑ": {"along b": 12, "at 4° from the normal to the ab plane": 14, "at 4° from a": 34}, "hole_density_of_states_mass_mₑ": 13, "effective_density_of_valence_states_at_300_K_per_cm3": 1.1e+21, "valence_top_at": "zone-boundary point k = (0.5, 0, 0)", "distance_to_the_next_valence_band_eV": 0.0}, "structure": {"cell": {"a": 7.758, "b": 9.462, "c": 7.675, "beta": 104.43}, "sites": [["C", "4e", 0.0144, 0.1692, 0.2617], ["C", "4e", 0.1561, 0.092, 0.4003], ["C", "4e", 0.2639, 0.6576, 0.4652], ["C", "4e", 0.3621, 0.5556, 0.609], ["H", "4e", 0.1101, 0.016, 0.8351], ["H", "4e", 0.1188, 0.097, 0.5284], ["H", "4e", 0.1697, 0.5179, 0.8639], ["H", "4e", 0.2146, 0.7455, 0.5313], ["H", "4e", 0.3124, 0.227, 0.9417], ["H", "4e", 0.3721, 0.1493, 0.3073], ["H", "4e", 0.3596, 0.7012, 0.3958], ["H", "4e", 0.4173, 0.1293, 0.5376], ["O", "4e", 0.0203, 0.2002, 0.7502], ["O", "4e", 0.3277, 0.0743, 0.0885], ["O", "4e", 0.4715, 0.6105, 0.7397], ["N", "4e", 0.1172, 0.5916, 0.337], ["N", "4e", 0.3276, 0.1659, 0.4228]], "relaxed_in": "r²SCAN+rVV10", "starting_structure": "a measured one from the Crystallography Open Database"}, "ground_state": {"method": "r²SCAN+rVV10", "program": "dft", "energy_above_hull_meV_per_atom": 118, "magnetic_order": "none"}, "notes_on_the_results": {"notes": ["The remaining notes are on the crystal's structure and ground state.", "Its volume ends 6% smaller than in the measured structure from which it began. The calculation leaves out thermal and zero-point expansion.", "Another structure of this formula, a measured one (COD 2215317) in space group P2_1, made of separate C₄H₈O₃N₂ molecules whose atoms are bonded differently, lies 24 meV per atom below the crystal."], "on_the_method": {"known_error": "We have no test on crystals of molecules or on bands as narrow as its holes', whose masses depend strongly on the functional, and whose real carriers often hop as small polarons."}}, "run_times": {"this_property": ["r²SCAN+rVV10 single point with band energies, 6 runs (68 atoms, 16 k-points): from 12 s (bands at 1 k-point) to 2.8 min (bands at 320 k-points) on 16 vCPUs, summing to 9.3 min.", "BoltzTraP2, band interpolation and Boltzmann transport (68 atoms, 12 bands, 420 irreducible k-points): 5 s on 4 vCPUs (AMD EPYC).", "Together these used 2.5 vCPU-hours."]}}